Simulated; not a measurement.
{"step": "Ta(NH2)Cl* → TaCl* + NH2*", "face": "ε-TaN(10-11)", "about": "Part of a network of reactions for the thermal atomic layer deposition of TaN on itself. The slab was cut from the crystal at rev-vdW-DF2's lattice (a = 5.210, c = 2.913 Å), and is 9.2 Å thick, with its lowest 58% of atoms held and N outermost. In rev-vdW-DF2 it had the lowest surface energy of 12 endings with the film's own formula, of 4 low-index faces that aren't polar, each in its smallest cell. In rev-vdW-DF2's tests of this slab with Cl, CO and an adatom, a finer k-mesh than the energies' moved an energy of adsorption by up to 0.02 eV (0.7%), a wider cell (where the site was the same) by 0.006 eV (0.3%), and more held layers by 0.03 eV (1.1%), where the percentages are of those energies' mean size. Vibrations are taken on a rigid slab, so by the reduced mass the stretch of a bond to one of its N, other than H's, can be a quarter or more too low. The film is taken to be this form of the crystal, though it may grow in another, or be amorphous.", "method": "Plane-wave PAW DFT in our DFT code. rev-vdW-DF2 made the structures and vibrations, from starts that learned potentials proposed, and r²SCAN+rVV10, optB88-vdW and RPBE are single points on those structures. optB88-vdW is close kin to rev-vdW-DF2, so their agreement shows little, and RPBE has no dispersion, so it binds large fragments too weakly. A star marks what is adsorbed. Each fragment is alone in its cell on a clean face, where a film that grows is crowded and rough. Energies are electronic, with no zero-point energy unless they say so. The slab is Ta48N48, with its lowest 56 atoms held, in a cell of 1.12 nm² by 25 Å, with a dipole correction. Its k-mesh is 2×2 shifted for structures and 3×3 shifted for energies, which are extrapolated from a Gaussian smearing of 0.2 eV. Each energy had a search for lower electronic states. rev-vdW-DF2's also tested for a magnet, and the other methods have spin only where it found one. Wavenumbers are with the slab held still, so by the reduced mass the stretch of a bond to one of its atoms is too low, by up to about half where that atom is much the lighter. Reactants and products are each at their lowest found, and apart, from runs that aren't among those timed here. Atoms count as bonded within 1.22 times the sum of their covalent radii plus 0.1 Å, and hollows of different stacking aren't told apart.", "search": "The learned potential PET-MAD began 18 scans and 40 guesses with the bonds half made, and refined the lowest, which it also tried at 24 other places. Another learned potential climbed from 32 copies of the lowest tops. DFT tried 2 of the lowest paths, and a lower one may exist. Moves between sites and conformers are taken to be faster than the step. One calculator jumped between all these structures, which is the likely cause of any warning on its trajectory's energy.", "known_errors": ["Against 15 barriers of small molecules on Ru, Rh, Ir and NiAl, derived from measurements (three are those of functionals that match molecular beams, one of them RPBE), the mean absolute error was 0.41 eV (46% of the mean size) in rev-vdW-DF2, 0.50 (55%) in r²SCAN+rVV10, 0.35 (39%) in optB88-vdW and 0.16 (18%) in RPBE. On average rev-vdW-DF2 put the 7 from the gas 0.56 eV (77%) too low, the 5 splittings on the surface 0.29 eV (31%) too low and the 3 recombinations 0.28 eV (22%) too high. In rev-vdW-DF2, 29 differences between them of over 0.2 eV (0.87 on average) were 58% off, and 86% had the right sign. So rev-vdW-DF2 missed our pass mark (0.2 eV and 25%, with differences under 50% off and 85% right in sign). RPBE met it. Trends between faces are barely tested. No measured case had a halogen, a precursor or a large ligand, or was on Mo or a silicide.", "In all 26 whole reactions that were checked against tabulated enthalpies (of metal halides, carbonyls and RuO₄), all four methods put the way from the gaseous precursor to the film too far uphill, by a mean 1.6 to 1.9 eV a molecule (47% to 57% of the mean size). Their spread doesn't show this error, and how it's shared among the steps is unknown.", "A random 162 steps were searched again on PET-MAD alone, about three times as hard and from another seed. In rev-vdW-DF2 its top was over 0.1 eV lower (about 14% of a typical barrier) in 24, and that much higher in 11. Only 10 of the lower ones were converged saddles that lead to the products, and those were at most 0.5 eV lower.", "As a test of the program alone, VASP made r²SCAN+rVV10 single points on the same structures for 1099 steps of smaller fragments without spin. Its barriers differed from our DFT code's by a mean 0.004 eV (0.6% of their mean size), and by at most 0.03."], "outcome": "The top is a saddle that was converged on DFT's forces, with a negative curvature along its mode. DFT relaxations from its two sides gave the structures before and after it. Those could stop at 0.05 eV/Å, so either may be a shelf and no true minimum.", "top_above_the_reactants_eV": {"rev-vdW-DF2": 0.69, "r²SCAN+rVV10": 0.7, "optB88-vdW": 0.67, "RPBE": 0.67, "range": "0.03 eV, 4% of their mean size (0.03 eV without RPBE)"}, "reaction_energy_eV": {"rev-vdW-DF2": -0.06, "r²SCAN+rVV10": -0.05, "optB88-vdW": -0.09, "RPBE": -0.06, "range": "0.04 eV, of values near zero (0.04 eV without RPBE)", "signs": "agree"}, "rates": {"about": "By transition-state theory, at kT/h over the highest in free energy of the top and the two sides, with no tunnelling, diffusion or count of equivalent paths. Where two fragments meet, a constant is per site, and is to be multiplied by both coverages. The adsorbate's atoms vibrate harmonically on a rigid slab, with imaginary modes and those under 50 cm⁻¹ raised to that, which understates the entropy of what is loosely bound.", "°C": [200, 300, 400], "forward": {"rev-vdW-DF2_zero_point_change_to_the_top_eV": -0.03, "rev-vdW-DF2_prefactor_over_the_top_at_300_°C_per_s": "6.8e+12", "log10_rate_constant_per_s": {"rev-vdW-DF2": [5.7, 7.0, 7.9], "r²SCAN+rVV10": [5.7, 7.0, 7.9], "optB88-vdW": [6.0, 7.2, 8.1], "RPBE": [6.0, 7.2, 8.1], "range": [0.3, 0.2, 0.2], "range_without_RPBE": [0.3, 0.2, 0.2]}}, "backward": {"rev-vdW-DF2_zero_point_change_to_the_top_eV": -0.03, "rev-vdW-DF2_prefactor_over_the_top_at_300_°C_per_s": "5.9e+12", "log10_rate_constant_per_s": {"rev-vdW-DF2": [5.1, 6.4, 7.4], "r²SCAN+rVV10": [5.1, 6.5, 7.4], "optB88-vdW": [5.0, 6.4, 7.4], "RPBE": [5.3, 6.7, 7.6], "range": [0.3, 0.3, 0.2], "range_without_RPBE": [0.1, 0.1, 0.0]}}}, "in_rev-vdW-DF2": {"apart": {"Ta(NH2)Cl*": "Ta to 2 N and 4 Ta; N to 1 Ta", "TaCl*": "Ta to 2 N and 4 Ta", "NH2*": "N to 2 Ta"}, "along_the_path": {"before": {"eV_against_the_top_on_the_structures_mesh": -0.56, "parting_Ta1–N3_Å": 2.15, "bonded": "Ta to 2 N and 4 Ta; N to 1 Ta"}, "top": {"eV_against_the_top_on_the_structures_mesh": 0.0, "parting_Ta1–N3_Å": 3.12, "bonded": "Ta to 2 N and 4 Ta; N to 1 Ta"}, "after": {"eV_against_the_top_on_the_structures_mesh": -0.85, "parting_Ta1–N3_Å": 4.28, "bonded": "Ta to 2 N and 4 Ta; N to 2 Ta"}}, "at_the_top": {"bonds_to_the_slab_Å": {"Ta1–N(s)": [2.0, 2.04], "Ta1–Ta(s)": [2.84, 2.88, 3.11, 3.3], "N3–Ta(s)": [2.09]}, "own_bonds_Å": {"Ta1–Cl2": 2.32, "N3–H4": 1.02, "N3–H5": 1.02}, "bader_charge_e": 0.23, "bader_charges_e": {"Ta1": 1.36, "Cl2": -0.63, "N3": -1.26, "H4": 0.37, "H5": 0.38}, "work_function_eV": {"clean": 4.28, "with_it": 4.51}, "d_band_centre_of_the_bonded_atoms_when_clean_eV": 0.95, "largest_move_of_a_slab_atom_Å": 0.22, "wavenumbers_cm-1": "113i 37 59 107 157 168 170 359 502 564 614 642 1484 3351 3449", "structure_Å": "Ta1 0.00 0.00 0.99; Cl2 0.11 0.16 3.30; N3 1.08 2.93 1.12; H4 1.98 2.58 1.46; H5 0.54 3.31 1.91; Ta(s) -1.70 0.20 -1.28; Ta(s) 0.23 2.78 -0.77; Ta(s) 0.28 -2.49 -0.86; N(s) 0.39 0.73 -0.88; Ta(s) 2.46 0.04 -0.51; N(s) -1.21 -1.37 0.17"}}, "run_times": ["a search for a fragment's poses with the learned potential PET-MAD (101 atoms): 572 s on 16 vCPUs (AMD EPYC).", "a search for a step's saddles with the learned potential PET-MAD (101 atoms): 889 s on 16 vCPUs (AMD EPYC).", "rev-vdW-DF2 search for a saddle and its ends in our DFT code, with the learned potential PET-MAD choosing the steps (101 atoms): 889 s on 16 vCPUs (AMD EPYC).", "rev-vdW-DF2 relaxation of a slab in our DFT code (96 atoms): 72 s on 16 vCPUs (AMD EPYC).", "rev-vdW-DF2 single point on a slab in our DFT code, with a search for lower electronic states, 3 runs (96 to 101 atoms): 51 to 1,028 s each on 16 vCPUs (AMD EPYC, Intel Xeon).", "r²SCAN+rVV10 single point on a slab in our DFT code, with a search for lower electronic states, 2 runs (96 to 101 atoms): 282 to 514 s each on 16 vCPUs (AMD EPYC, Intel Xeon).", "optB88-vdW single point on a slab in our DFT code, with a search for lower electronic states, 2 runs (96 to 101 atoms): 78 to 132 s each on 16 vCPUs (AMD EPYC, Intel Xeon).", "RPBE single point on a slab in our DFT code, with a search for lower electronic states, 2 runs (96 to 101 atoms): 150 to 153 s each on 16 vCPUs (Intel Xeon).", "searches for saddles and their ends with a learned potential, and not DFT (101 atoms): 15 s on one shared H100.", "rev-vdW-DF2 force constants of an adsorbate by finite differences in our DFT code (101 atoms): 898 s on 16 vCPUs (AMD EPYC)."]}